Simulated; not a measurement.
{"material": "Fm-3m Co₂MnAl(111) on P-3m1 PdTe₂(0001)", "family": "joints between two conductors", "design": {"substrate": "PdTe2", "film": "Co2MnAl", "fit": 1}, "method": "One abrupt interface between two stoichiometric slabs in vacuum, at 0 K, with the film strained to the substrate. Indices are on the axes of each space group's standard setting. Each crystal was relaxed beforehand in r²SCAN+rVV10 in VASP. The learned potential PET-MAD ranked its faces and endings, and with D3 chose the arrangement, and but for magnetic metals and some other magnets set the film's thinning and inner displacements and each slab's far face, which DFT holds as they are. r²SCAN+rVV10 in our DFT code (PAW, 480 eV, dipole correction) relaxed up to 6 Å on each side of the interface, and the same atoms of each slab alone, for up to three pairs of endings. The values are those of the pair with the highest work of separation less the cost of its two cuts, which is the potential's less what the bare slabs gain in DFT.", "check_against_measurements": {"summary": "The works were compared with published values for 30 pairs. The 6 pairs of solid elements, whose values rest on estimated surface energies, were 0.27 J/m² off (root mean square), but the 24 of a metal on a carbide, nitride or boride, mostly measured as liquid drops and then raised by 28% (the median by which the solid metals' calculated surface energies exceed their liquids' measured surface tensions), were 1.3 J/m² too high on average, and their differences hardly beat predicting none (1.15 against 1.26 J/m²). The work functions of 41 faces, nearly all of elements, were 0.31 eV off, and 0.11 eV too low on average. Works between other compounds, and the distance, are unchecked. About a fifth of the library was added after this comparison: most of its magnets, ordered alloys and semimetals, every crystal of over 24 atoms, and those with Pr, Nd or a noble gas.", "properties": {"work of separation": {"bar": "missed, with an error in a change of 1.18 J/m², against a bar of 0.45 and 1.44 for predicting no change", "least_change_taken_as_resolved": "1.45 J/m²"}, "contact potential": {"bar": "missed, with an error in a change of 0.41 eV, against a bar of 0.30 and 0.82 for predicting no change", "least_change_taken_as_resolved": "0.45 eV"}}}, "warnings": ["r²SCAN often makes a magnetic metal's moments too large, as it may Co₂MnAl's.", "Nothing tests how far the two crystals would react in time, or whether this interface could be grown. Other faces, endings or oxygen contents can give very different values."], "substrate": {"formula": "PdTe2", "space_group": "P-3m1", "lattice_lengths_A": [4.056, 4.056, 5.169], "face": "(0001)", "cells_in_the_ending": 1, "outer_planes_before_relaxing": "Te, Pd at 1.4 Å, Te at 2.7 Å", "on_the_relaxed_bare_face": "each element's outermost atom lies at a depth of 0.0 Å for Te and 1.4 Å for Pd", "bare_work_function_eV": 4.87}, "film": {"formula": "Co2MnAl", "space_group": "Fm-3m", "lattice_lengths_A": [5.646, 5.646, 5.646], "face": "(111)", "cells_in_the_ending": 1, "outer_planes_before_relaxing": "Co, Mn at 0.8 Å, Co at 1.6 Å, Al at 2.4 Å", "on_the_relaxed_bare_face": "each element's outermost atom lies at a depth of 0.0 Å for Co, 0.8 Å for Mn and 2.4 Å for Al", "note": "The lattice lengths are the unstrained crystal's, and the bare levels the strained film's.", "bare_work_function_eV": 4.27}, "fit": "1 cell of Co₂MnAl(111) on 1 of PdTe₂(0001), with [01-1] along [11-20], in 14.2 Å² and 25 atoms; the film is strained by +1.6% and +1.6% in the plane and −1.8% along its normal", "values": {"work_of_separation_J_per_m2": 3.53, "shortest_distance_across_A": 2.53, "contact_potential_eV": -0.6}, "standard_errors": {"work_of_separation_J_per_m2": 0.51, "contact_potential_eV": 0.18, "shortest_distance_across_A": 0.08}, "definitions": {"work_of_separation_J_per_m2": "The energy to part the interface into two relaxed slabs, with the film still strained.", "shortest_distance_across_A": "The shortest distance between an atom of the substrate and one of the film.", "contact_potential_eV": "The film's work function less the substrate's, on the bare faces that join.", "standard_errors": "Rough allowances for tied endings, a field in a slab, charge in r²SCAN's bands or a semimetal's gap on the k-mesh. They aren't statistical, and leave out the method's own error."}, "search": ["the learned potential PET-MAD, with D3's dispersion, relaxed 48 placings of 3 pairs of endings, and has a work of separation of 3.17 J/m² for this one", "PdTe₂ ends, before relaxing and in one cell of its face, in Te, Pd at 1.4 Å, Te at 2.7 Å", "Co₂MnAl ends, before relaxing and in one cell of its face, in Co, Mn at 0.8 Å, Co at 1.6 Å, Al at 2.4 Å", "the potential has no spin, and was given Ni in place of Co and Cr in place of Mn", "in the search, magnetic Co₂MnAl kept its bulk's structure throughout"], "other_endings": ["in the same DFT with Co₂MnAl ending in Mn, Co at 0.8 Å, Al at 1.6 Å, Co at 2.4 Å, which ranks 1.32 J/m² behind: contact potential −0.96 eV and work of separation 2.50 J/m², with a bare work function of 3.91 eV for Co₂MnAl and Mn–Te nearest across (its joined cell's furthest atom, of Co, moved 0.17 Å)", "in the same DFT with Co₂MnAl ending in Al, Co at 0.8 Å, Mn at 1.6 Å, Co at 2.4 Å, which ranks 1.37 J/m² behind: contact potential −0.48 eV and work of separation 2.26 J/m², with a bare work function of 4.39 eV for Co₂MnAl and Co–Te nearest across (its joined cell's furthest atom, of Co, moved 0.15 Å)", "another pair of endings ties with the first, in this ranking or in the potential's alone, so its values could have come first"], "bonding": "shortest distance across 2.53 Å (Co–Te, the film's atom first); contacts within 1.17 times their covalent radii and 0.7 Å of both atoms' shortest: Co–Te 28.1 per nm² at 2.53–2.58 Å, Co–Pd 7.0 per nm² at 2.75 Å, Mn–Te 21.1 per nm² at 2.98 Å", "magnetism": ["bulk Co₂MnAl is ferromagnetic, with 0.8 µB on Co and 2.9 µB on Mn and 4.1 µB for each formula unit, which came lowest from 10 collinear starts in VASP's r²SCAN before it was relaxed, by 54 meV for each magnetic atom; longer and non-collinear orders weren't tried, and the real crystal's may differ", "in our DFT code's spheres, which differ from VASP's, its magnetic atoms nearest the interface have 3.3 µB on Mn and 0.7 µB on Co, against 3.2 µB on Mn and 1.9 µB on Co at the bare face; inside the slab they have 2.8 µB on Mn and 0.9 µB on Co", "with spins started as in the bulk, the joined cell has 18.8 µB, and its parts 20.6"], "moments_of_the_structures_atoms_bohr_magnetons": [0.01, 0.01, -0.0, 0.01, 0.01, 0.0, 0.01, 0.04, -0.0, -0.1, 1.31, 3.13, 1.14, -0.1, 0.86, 2.85, 0.89, -0.09, 0.82, 2.92, 1.06, -0.09, 1.21, 3.26, 0.7], "structure": {"cell_A": [[4.056, 0.0, 0.0], [-2.028, 3.512, 0.0], [0.0, 0.0, 40.32]], "symbols": "Te Pd Te Te Pd Te Te Pd Te Al Co Mn Co Al Co Mn Co Al Co Mn Co Al Co Mn Co", "substrate_atoms": 9, "positions_from_the_learned_potential_A": [[2.03, 1.17, 6.95], [2.03, 3.51, 8.32], [-0.0, 2.34, 9.66], [2.03, 1.17, 12.13], [0.0, 0.0, 13.49], [0.0, 2.34, 14.86], [2.03, 1.16, 17.2], [2.03, 3.51, 18.54], [0.0, 2.32, 20.26], [2.03, 3.49, 33.37], [0.0, 2.32, 32.57], [2.03, 1.15, 31.77], [2.03, 3.49, 30.97], [0.0, 2.32, 30.17], [2.03, 1.15, 29.37], [2.03, 3.49, 28.56], [0.0, 2.32, 27.76], [2.03, 1.15, 26.96], [2.03, 3.49, 26.16], [0.0, 2.32, 25.36], [2.03, 1.15, 24.56], [2.03, 3.49, 23.76], [0.0, 2.32, 22.96], [2.03, 1.15, 22.16], [2.03, 3.49, 21.36]], "relaxed_positions_A": [[2.03, 1.17, 6.95], [2.03, 3.51, 8.32], [-0.0, 2.34, 9.66], [2.03, 1.17, 12.13], [0.0, 0.0, 13.49], [0.0, 2.34, 14.86], [2.02, 1.17, 17.19], [2.02, 3.52, 18.51], [-0.02, 2.34, 20.3], [2.01, 3.51, 33.39], [-0.02, 2.34, 32.59], [2.01, 1.16, 31.79], [2.01, 3.51, 30.99], [-0.02, 2.34, 30.19], [2.01, 1.16, 29.38], [2.01, 3.51, 28.58], [-0.02, 2.34, 27.78], [2.01, 1.16, 26.98], [2.01, 3.51, 26.16], [-0.02, 2.34, 25.34], [2.01, 1.17, 24.55], [2.01, 3.51, 23.74], [-0.02, 2.34, 22.88], [2.01, 1.17, 22.14], [2.0, 3.51, 21.26]], "largest_force_eV_per_A": 0.031}, "run_times": ["structure search with the learned potential PET-MAD and D3 (25 atoms): 80 s on 16 vCPUs (AMD EPYC).", "r²SCAN+rVV10 relaxation of a slab in our DFT code, 7 runs (9 to 25 atoms): 20 to 1,222 s each on 16 vCPUs (Intel Xeon).", "r²SCAN+rVV10 single point of a slab in our DFT code, 7 runs (9 to 25 atoms): 27 to 503 s each on 16 vCPUs (Intel Xeon)."]}